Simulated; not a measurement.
{"material": "I4/mmm MoSi₂(001) on Pm-3m NdCd(110)", "family": "joints between two conductors", "design": {"substrate": "NdCd", "film": "MoSi2", "fit": 1}, "method": "One abrupt interface between two stoichiometric slabs in vacuum, at 0 K, with the film strained to the substrate. Indices are on the axes of each space group's standard setting. Each crystal was relaxed beforehand in r²SCAN+rVV10 in VASP. The learned potential PET-MAD ranked its faces and endings, and with D3 chose the arrangement, and but for magnetic metals and some other magnets set the film's thinning and inner displacements and each slab's far face, which DFT holds as they are. r²SCAN+rVV10 in our DFT code (PAW, 480 eV, dipole correction) relaxed up to 6 Å on each side of the interface, and the same atoms of each slab alone, for up to three pairs of endings. The values are those of the pair with the highest work of separation less the cost of its two cuts, which is the potential's less what the bare slabs gain in DFT.", "check_against_measurements": {"summary": "The works were compared with published values for 30 pairs. The 6 pairs of solid elements, whose values rest on estimated surface energies, were 0.27 J/m² off (root mean square), but the 24 of a metal on a carbide, nitride or boride, mostly measured as liquid drops and then raised by 28% (the median by which the solid metals' calculated surface energies exceed their liquids' measured surface tensions), were 1.3 J/m² too high on average, and their differences hardly beat predicting none (1.15 against 1.26 J/m²). The work functions of 41 faces, nearly all of elements, were 0.31 eV off, and 0.11 eV too low on average. Works between other compounds, and the distance, are unchecked. About a fifth of the library was added after this comparison: most of its magnets, ordered alloys and semimetals, every crystal of over 24 atoms, and those with Pr, Nd or a noble gas.", "properties": {"work of separation": {"bar": "missed, with an error in a change of 1.18 J/m², against a bar of 0.45 and 1.44 for predicting no change", "least_change_taken_as_resolved": "1.45 J/m²"}, "contact potential": {"bar": "missed, with an error in a change of 0.41 eV, against a bar of 0.30 and 0.82 for predicting no change", "least_change_taken_as_resolved": "0.45 eV"}}}, "warnings": ["The 4f electrons of Nd are held in the core, as for a trivalent atom, by pslibrary's PAW files with an added f projector that was set by agreement with VASP.", "Nothing tests how far the two crystals would react in time, or whether this interface could be grown. Other faces, endings or oxygen contents can give very different values."], "substrate": {"formula": "NdCd", "space_group": "Pm-3m", "lattice_lengths_A": [3.823, 3.823, 3.823], "face": "(110)", "cells_in_the_ending": 1, "outer_planes_before_relaxing": "NdCd, NdCd at 2.7 Å", "on_the_relaxed_bare_face": "each element's outermost atom lies at a depth of 0.0 Å for Nd and 0.0 Å for Cd", "bare_work_function_eV": 3.51}, "film": {"formula": "MoSi2", "space_group": "I4/mmm", "lattice_lengths_A": [3.198, 3.198, 7.817], "face": "(001)", "cells_in_the_ending": 1, "outer_planes_before_relaxing": "Si, Mo at 1.3 Å, Si at 2.6 Å", "on_the_relaxed_bare_face": "each element's outermost atom lies at a depth of 0.0 Å for Si and 1.2 Å for Mo", "note": "The lattice lengths are the unstrained crystal's, and the bare levels the strained film's.", "bare_work_function_eV": 4.61}, "fit": "6 cells of MoSi₂(001) on 3 of NdCd(110), with [100] along [1-11], in 62.0 Å² and 84 atoms; the film is strained by +3.5% and −2.4% in the plane and +0.3% along its normal", "values": {"work_of_separation_J_per_m2": 2.94, "shortest_distance_across_A": 2.73, "contact_potential_eV": 1.1}, "standard_errors": {}, "definitions": {"work_of_separation_J_per_m2": "The energy to part the interface into two relaxed slabs, with the film still strained.", "shortest_distance_across_A": "The shortest distance between an atom of the substrate and one of the film.", "contact_potential_eV": "The film's work function less the substrate's, on the bare faces that join."}, "search": ["the learned potential PET-MAD, with D3's dispersion, relaxed 32 placings, and has a work of separation of 2.89 J/m² for this one", "NdCd ends, before relaxing and in one cell of its face, in NdCd, NdCd at 2.7 Å", "MoSi₂ ends, before relaxing and in one cell of its face, in Si, Mo at 1.3 Å, Si at 2.6 Å", "the potential has no spin, and was given La in place of Nd"], "other_endings": [], "bonding": "shortest distance across 2.73 Å (Si–Cd, the film's atom first); contacts within 1.17 times their covalent radii and 0.7 Å of both atoms' shortest: Si–Cd 6.5 per nm² at 2.73–2.87 Å, Si–Nd 19.4 per nm² at 2.86–3.43 Å, Mo–Nd 4.8 per nm² at 3.29–3.47 Å, Mo–Cd 4.8 per nm² at 3.32–3.43 Å", "structure": {"cell_A": [[3.823, 5.406, 0.0], [-7.645, 5.406, 0.0], [0.0, 0.0, 38.4]], "symbols": "Nd Cd Nd Cd Nd Cd Nd Cd Nd Cd Nd Cd Nd Cd Nd Cd Nd Cd Nd Cd Nd Cd Nd Cd Nd Cd Nd Cd Nd Cd Si Mo Si Si Mo Si Si Mo Si Si Mo Si Si Mo Si Si Mo Si Si Mo Si Si Mo Si Si Mo Si Si Mo Si Si Mo Si Si Mo Si Si Mo Si Si Mo Si Si Mo Si Si Mo Si Si Mo Si Si Mo Si", "substrate_atoms": 30, "positions_from_the_learned_potential_A": [[-3.83, 5.4, 7.36], [-1.91, 8.11, 7.66], [-3.83, 8.11, 10.36], [-1.91, 5.41, 10.04], [-3.82, 5.41, 13.07], [-1.91, 8.11, 13.07], [-3.79, 8.25, 15.89], [-1.89, 5.44, 15.7], [-3.45, 5.96, 18.65], [-1.45, 8.54, 18.76], [3.82, 5.4, 7.36], [-5.73, 8.11, 7.66], [-0.01, 2.7, 10.36], [-5.73, 5.41, 10.04], [0.0, 0.0, 13.07], [-5.73, 8.11, 13.07], [-0.03, 2.59, 15.89], [-5.59, 5.47, 15.87], [0.0, 0.01, 18.74], [1.91, 2.72, 18.91], [-0.0, 5.4, 7.36], [-1.91, 2.7, 7.66], [-0.01, 8.11, 10.36], [1.92, 5.41, 10.04], [0.0, 5.41, 13.07], [-1.91, 2.7, 13.07], [-3.8, 2.74, 15.9], [1.76, 5.38, 15.86], [-0.36, 4.89, 18.64], [-2.36, 2.31, 18.77], [-2.86, 4.07, 31.04], [-5.1, 3.62, 29.81], [-2.86, 4.07, 28.56], [-0.63, 4.52, 27.25], [-2.86, 4.07, 25.98], [-5.09, 3.62, 24.68], [-2.87, 4.06, 23.38], [-5.09, 3.62, 22.09], [-2.78, 4.08, 20.86], [-0.31, 2.26, 31.04], [-2.55, 1.81, 29.81], [-0.31, 2.27, 28.56], [1.92, 2.72, 27.25], [-0.32, 2.27, 25.98], [-2.54, 1.82, 24.68], [-0.32, 2.26, 23.38], [-2.55, 1.81, 22.09], [-0.3, 2.33, 20.83], [-5.41, 5.87, 31.04], [0.0, 0.01, 29.81], [-5.41, 5.87, 28.56], [-3.18, 6.32, 27.25], [-5.41, 5.87, 25.98], [0.0, 0.02, 24.69], [-5.41, 5.87, 23.4], [0.0, 0.01, 22.13], [-5.45, 5.91, 20.87], [-0.95, 6.77, 31.04], [-3.18, 6.32, 29.81], [-0.95, 6.77, 28.56], [-2.54, 1.82, 27.25], [-0.95, 6.77, 25.98], [-3.18, 6.32, 24.69], [-0.95, 6.79, 23.38], [-3.2, 6.32, 22.15], [-1.04, 6.76, 20.86], [1.6, 4.97, 31.04], [-0.64, 4.52, 29.81], [1.6, 4.97, 28.56], [0.0, 0.02, 27.25], [1.6, 4.97, 25.98], [-0.63, 4.52, 24.69], [1.6, 4.97, 23.4], [-0.61, 4.52, 22.15], [1.64, 4.93, 20.88], [-3.5, 8.57, 31.04], [1.91, 2.71, 29.81], [-3.5, 8.57, 28.56], [-5.09, 3.62, 27.25], [-3.5, 8.57, 25.98], [1.92, 2.72, 24.7], [-3.49, 8.58, 23.39], [1.92, 2.72, 22.18], [-3.51, 8.51, 20.83]], "relaxed_positions_A": [[-3.83, 5.4, 7.36], [-1.91, 8.11, 7.66], [-3.83, 8.11, 10.36], [-1.91, 5.41, 10.04], [-3.82, 5.41, 13.07], [-1.91, 8.11, 13.07], [-3.81, 8.21, 15.78], [-1.92, 5.41, 15.67], [-3.59, 5.79, 18.53], [-1.55, 8.42, 18.5], [3.82, 5.4, 7.36], [-5.73, 8.11, 7.66], [-0.01, 2.7, 10.36], [-5.73, 5.41, 10.04], [0.0, 0.0, 13.07], [-5.73, 8.11, 13.07], [-0.01, 2.62, 15.78], [-5.66, 5.44, 15.78], [0.0, 0.01, 18.65], [1.92, 2.71, 18.62], [-0.0, 5.4, 7.36], [-1.91, 2.7, 7.66], [-0.01, 8.11, 10.36], [1.92, 5.41, 10.04], [0.0, 5.41, 13.07], [-1.91, 2.7, 13.07], [-3.82, 2.71, 15.72], [1.85, 5.4, 15.78], [-0.23, 5.06, 18.54], [-2.27, 2.41, 18.5], [-2.86, 4.06, 30.87], [-5.1, 3.61, 29.63], [-2.86, 4.06, 28.38], [-0.63, 4.52, 27.07], [-2.86, 4.07, 25.8], [-5.1, 3.61, 24.49], [-2.86, 4.06, 23.17], [-5.09, 3.62, 21.87], [-2.74, 4.04, 20.64], [-0.31, 2.26, 30.87], [-2.55, 1.81, 29.63], [-0.31, 2.26, 28.38], [1.92, 2.71, 27.07], [-0.31, 2.26, 25.8], [-2.54, 1.82, 24.49], [-0.32, 2.26, 23.18], [-2.55, 1.81, 21.86], [-0.32, 2.36, 20.6], [-5.41, 5.86, 30.87], [0.0, 0.01, 29.63], [-5.41, 5.87, 28.38], [-3.18, 6.32, 27.07], [-5.41, 5.87, 25.8], [0.0, 0.01, 24.5], [-5.41, 5.87, 23.19], [0.0, 0.01, 21.93], [-5.49, 5.91, 20.69], [-0.95, 6.76, 30.87], [-3.18, 6.31, 29.63], [-0.95, 6.77, 28.38], [-2.54, 1.81, 27.07], [-0.95, 6.77, 25.8], [-3.18, 6.32, 24.51], [-0.95, 6.78, 23.17], [-3.21, 6.31, 21.94], [-1.08, 6.79, 20.65], [1.6, 4.96, 30.87], [-0.64, 4.51, 29.63], [1.6, 4.96, 28.38], [0.0, 0.01, 27.07], [1.6, 4.97, 25.8], [-0.64, 4.52, 24.51], [1.6, 4.97, 23.19], [-0.61, 4.53, 21.94], [1.67, 4.92, 20.69], [-3.5, 8.57, 30.87], [1.91, 2.71, 29.63], [-3.5, 8.57, 28.38], [-5.09, 3.62, 27.07], [-3.5, 8.57, 25.8], [1.91, 2.71, 24.51], [-3.49, 8.57, 23.18], [1.92, 2.71, 21.93], [-3.5, 8.48, 20.61]], "largest_force_eV_per_A": 0.073}, "run_times": ["structure search with the learned potential PET-MAD and D3 (84 atoms): 108 s on 16 vCPUs (Intel Xeon).", "r²SCAN+rVV10 relaxation of a slab in our DFT code, 3 runs (30 to 84 atoms): 81 to 452 s each on 16 vCPUs (AMD EPYC, Intel Xeon).", "r²SCAN+rVV10 single point of a slab in our DFT code, 3 runs (30 to 84 atoms): 42 to 223 s each on 16 vCPUs (AMD EPYC, Intel Xeon)."]}